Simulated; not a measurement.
{"formula": "Pt2ZnGa4", "space_group": "R-3m", "property": "Bader charges", "method": {"name": "r²SCAN, with Bader's analysis of the density", "program": "our DFT code", "known_error": "In our tests on over 100 crystals, our DFT code's and VASP's mean charges of an element differed by 0.01 e in the median, and by about 0.3 e at most, in perchlorates, where our DFT code's match a calculation with all the electrons."}, "notes": ["Sites are numbered by element in the order of the structure's list, and are given only where an element's atoms differ by 0.05 e or more.", "A Bader charge is not an oxidation state: in a salt it's usually smaller, and in an alloy it also counts how the atoms share the space.", "Our own script averages the atoms' charges, and gives any maximum of the density on a bond between two like atoms of a non-metal or metalloid to those atoms.", "Electrons between the atoms, as in an electride, count as an atom's unless the density has a maximum there.", "The values leave out spin–orbit coupling."], "structure": {"cell": {"a": 4.057, "c": 26.173}, "sites": [["Pt", "6c", 0, 0, 0.0967], ["Zn", "3a", 0, 0, 0], ["Ga", "6c", 0, 0, 0.1957], ["Ga", "6c", 0, 0, 0.3925]], "relaxed_in": "r²SCAN", "starting_structure": "a calculated one from the Alexandria database"}, "values": {"mean_charges_e": {"Pt": -1.32, "Zn": 0.3, "Ga": 0.58}, "charges_of_unlike_sites_e": {"Ga1": 0.66, "Ga2": 0.5}, "mean_basin_volumes_Å3": {"Pt": 23.3, "Zn": 16.2, "Ga": 15.4}}, "ground_state": {"method": "r²SCAN", "program": "our DFT code", "energy_above_hull_meV_per_atom": 62, "magnetic_order": "none"}, "run_times": {"this_property": ["Our DFT code, r²SCAN single point with Bader charges (7 atoms, 800 k-points): 20 s on 4 vCPUs (AMD EPYC)."]}}